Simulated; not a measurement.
{"formula": "TlS", "space_group": "I4/mcm", "property": "the gap in a hybrid made for molecules, with unscreened exchange at long range", "method": {"name": "a long-range corrected hybrid, starting from the crystal as relaxed in r²SCAN+rVV10", "program": "dft", "settings": {"hybrid": "LC-wPBE"}, "run_in": "LC-ωPBE", "as_run": ["The DFT code calculated the crystal as relaxed in r²SCAN+rVV10, with no atom moved, in LC-ωPBE, which has no exact exchange at short range and 100% at long range, on PBE."], "in_general": "CAM-B3LYP (Yanai et al., 2004) and LC-ωPBE (Vydrov and Scuseria, 2006) lack a crystal's screening. Spin–orbit coupling and zero-point motion are left out. Allowing for those, in our tests CAM-B3LYP's gaps were 1 to 3 eV too wide in semiconductors and main-group oxides, and LC-ωPBE's 4 to 5, reaching 5 and 7 with partly filled d shells. CAM-B3LYP was within about 1 eV in alkali halides and alkaline-earth fluorides. The DFT code gives the levels and the moments. Our own scripts find the band edges, taking levels between the k-mesh's points from a like hybrid of shorter range.", "caveats": ["Spin–orbit coupling, which is left out, may narrow this gap. In our tests on 202 insulators with thallium, pooled over methods from PBE and r²SCAN to hybrids and G₀W₀, it took 0.15 eV off the gap in the median, and up to 1.0."]}, "notes": ["The DFT code calculated the crystal as relaxed in r²SCAN+rVV10, with no atom moved, in LC-ωPBE, which has no exact exchange at short range and 100% at long range, on PBE."], "structure": {"cell": {"a": 7.761, "c": 6.855}, "sites": [["Tl", "4a", 0, 0, 0.25], ["Tl", "4b", 0, 0.5, 0.25], ["S", "8h", 0.1745, 0.6745, 0]], "relaxed_in": "r²SCAN+rVV10", "starting_structure": "a measured one from the Crystallography Open Database"}, "values": {"band_gap_by_LC-ωPBE_in_eV": 5.43}, "notes_on_the_results": {"notes": ["Band gap (LC-ωPBE): 5.43 eV, indirect, from the zone-boundary point k = (1, 0, 0) to a point near k = (0.5, 0.5, 0.26). The least direct gap is 5.65 eV, at the zone-boundary point k = (1, 0, 0). Spin–orbit coupling, which is left out, may narrow this gap. In our tests on 202 insulators with thallium, pooled over methods from PBE and r²SCAN to hybrids and G₀W₀, it took 0.15 eV off the gap in the median, and up to 1.0. r²SCAN+rVV10's own gap is 0.60 eV, and its least direct gap is 1.18 eV. Here k is in the reciprocal axes of the conventional cell."]}, "run_times": {"this_calculation": ["LC-ωPBE single point (8 atoms, 5×5×5 k-mesh): 28 s on 16 vCPUs (AMD EPYC).", "The DFT code, double-range-separated hybrid single point with band energies (8 atoms, 5×5×5 k-mesh, bands at 5 k-points): 95 s on 16 vCPUs (AMD EPYC).", "Together these used 33 vCPU-minutes."]}}